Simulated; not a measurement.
{"formula": "RbK3O(NO2)2", "space_group": "Immm", "property": "refractive index and optical absorption", "method": {"name": "r²SCAN by independent particles, moved to HSE06's gap, without excitons, local fields, phonons or spin–orbit coupling", "program": "dft"}, "caution": "Some of these results are doubtful; see the notes after them.", "structure": {"cell": {"a": 5.082, "b": 5.525, "c": 15.702}, "sites": [["Rb", "2a", 0, 0, 0], ["K", "2c", 0.5, 0.5, 0], ["K", "4j", 0.5, 0, 0.3361], ["N", "4j", 0.5, 0, 0.1211], ["O", "2d", 0.5, 0, 0.5], ["O", "8l", 0, 0.3067, 0.3364]], "relaxed_in": "r²SCAN", "starting_structure": "a calculated one, made by putting other elements into a structure from the Materials Project or the Crystallography Open Database and relaxing it with the learned potential PET-OMat"}, "values": {"refractive_index_at_589_nm": null, "onset_of_direct_absorption_at_1_per_μm_eV": null}, "ground_state": {"method": "r²SCAN", "program": "dft", "energy_above_hull_meV_per_atom": 60, "magnetic_order": "none"}, "notes_on_the_results": {"notes": ["The unshifted direct gap is under 0.15 eV. The dipoles grow as one over that gap, and a shift doesn't shrink them, so the absorption near the edge can be far too high. So none of the figures in these notes is given as a value.", "Optical spectrum by independent particles, in the DFT code with r²SCAN, without excitons, local fields, phonons or spin–orbit coupling. Every transition is moved up by 1.31 eV, which makes the least direct gap 1.42 eV, as in HSE06. The band gap in HSE06 is 1.39 eV, and without phonons nothing is absorbed between the two.", "The transition across r²SCAN's least direct gap, at Γ, is forbidden or nearly so: its Kane energy 2|p|²/m is under 0.01 eV. No transition at that point up to 3.0 eV higher has a mean Kane energy of 1 eV.", "Averaged over polarisations, absorption reaches 1 per μm (10⁴ cm⁻¹) at 1.42 eV, which is 0.03 eV above the band gap of 1.39 eV, and 10 per μm at 6.34 eV. At 589 nm (2.10 eV) it is 1.3 per μm.", "Some polarisation reaches 1 per μm at 1.42 eV, and at 1.50 eV all of them do, a spread of 0.08 eV. By axis, it is first reached at 1.44 eV along a, 1.50 eV along b and 1.42 eV along c.", "Up to 8 eV, the mean ε₂, smoothed by 0.1 eV, has peaks of 0.50 at 1.6 eV, 0.46 at 4.5 eV and 4.6 at 6.6 eV.", "With the ions held, the mean permittivity is 2.46 in the static limit, for a long-wave index of 1.57 and a birefringence of 0.217. At 589 nm the mean refractive index is 1.54 (1.42 along a, 1.73 along b and 1.44 along c), with a birefringence of 0.314. That photon's energy lies above the direct gap, so the index there is the real part of a complex one, and can change fast with the wavelength. The mean index doesn't rise from 656 nm to 486, where it is 1.52 and 1.51, so it has no Abbe number.", "Sunlight (AM1.5G) offers 33.4 mA/cm² above the band gap of 1.39 eV, of which a film 500 nm thick on a mirror, with no reflection at its front, absorbs 21.4. With only the radiative loss of a perfect absorber with that gap, the film's efficiency would be 21.2%.", "The shift exceeds the gap that it corrects, so the strength of the absorption near the edge is uncertain. Local fields, which are strong in a molecule or a molecular ion, would lower the index most along its bonds, and can halve the birefringence.", "The remaining notes are on the crystal's structure and ground state.", "In r²SCAN, a gap as narrow as this crystal's is often half the real one, or less."], "on_the_method": {"known_error": "Our tests don't cover a spectrum that fails its checks."}}, "run_times": {"this_property": ["HSE06 single point with band energies (11 atoms, 72 k-points, bands at 3 k-points): 24 s on 16 vCPUs (Intel Xeon).", "r²SCAN single point with independent-particle optics (11 atoms, 288 k-points, 144-point k-mesh for the optics, 81 bands, k·p interpolation between the k-points): 39 s on 4 vCPUs (Intel Xeon).", "r²SCAN single point with independent-particle optics (11 atoms, 288 k-points, 1 k-point for the optics, 14 empty bands): 21 s on 4 vCPUs (Intel Xeon).", "Together these used 10 vCPU-minutes."]}}